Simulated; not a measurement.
{"formula": "Al2O3", "space_group": "R-3c", "property": "point defect", "of": {"defect": "Ir on Al's site"}, "method": {"name": "DD-RSH-CAM supercell at one k-point, with the atoms relaxed from where r²SCAN left them after a search in PBEsol, and corrected for its size", "program": "VASP 6.6.1, with our DFT code for the band gap and the permittivities, and pydefect 0.10.1 for the correction", "known_error": "Only four levels of V to Ni in semiconductors were checked, which were 0.5 eV from measured ones on average and up to 1.2; those tests had no relaxation in the hybrid and no 4d or 5d guest. This method failed a later check on impurities of many sorts, though it would have passed without the cases in Ge. It missed 6 of 24 measured levels, and we allowed at most a fifth. With each missed one put at a band edge, it was off by 19% of the gap on average, and a guess of mid-gap by 28%. That leaves out 82 more, which it hadn't settled or hadn't been run for. Of the 17 in hosts other than Ge it missed 3, and was off by 14%, against that guess's 25%."}, "notes": ["Charges from +4 to −4 were calculated, in a supercell of 80 atoms whose images lie 9.5 Å apart. There, at one mean-value k-point, away from Γ, VASP relaxed 48 defect structures with PBEsol, and then, with r²SCAN, the best at each charge that the defect held. A relaxation stops, often at its first step in the second functional, once it is predicted to gain under 4 meV more in the first or 8 meV in the second, and that gain is counted. One that runs out of steps may have up to 50 meV left. The size correction (after Kumagai and Oba) uses a static permittivity of 9.3 to 11.3 by axis.", "Each charge's spin was chosen at a k-point that splits degenerate levels, and in PBEsol unless another came close there, so a higher one may be the true one. An electron that might trap itself beside it wasn't sought. Only the nearest neighbours are listed, so longer bonds may be left out.", "Spin–orbit coupling is left out, though it is strong in the 5d shell of Ir, so any level or spin that involves that shell is less sure.", "The remaining notes are on the crystal's structure and ground state.", "The gap in r²SCAN is typically 20 to 30% too narrow, by our tests."], "caution": "Some of these results are doubtful; see the notes after them.", "structure": {"cell": {"a": 4.759, "c": 12.995}, "sites": [["Al", "12c", 0, 0, 0.1481], ["O", "18e", 0.3064, 0, 0.25]], "relaxed_in": "r²SCAN", "starting_structure": "a measured one from the Crystallography Open Database"}, "values": {"stable_charges": null, "transition_levels": null}, "ground_state": {"method": "r²SCAN", "program": "our DFT code", "energy_above_hull_meV_per_atom": 0, "magnetic_order": "none"}, "notes_on_the_results": {"notes": ["The defect's levels aren't settled, since at a charge of −4 a run didn't finish or didn't settle. The study goes on without counting those runs of the defect, so none of the numbers below is settled.", "VASP then relaxed the perfect cell and nine of the defect's structures in DD-RSH-CAM, on the same lattice. The perfect cell's atoms hardly moved. The valence-band top is the perfect cell's highest level, moved by r²SCAN's step from its k-point to the true top. The gap of 10.05 eV is DD-RSH-CAM's by our DFT code on r²SCAN's structure, less the 0.01 eV by which relaxing narrowed it at the cell's k-point. DD-RSH-CAM's share of exact exchange falls from 100% at short range to 33% at long range, which is the inverse of the crystal's electronic permittivity, and is half way between at 0.3 Å.", "As the Fermi level rises through the gap, the defect's charge goes from +3 to +2, then +1, then 0, then −1, then −4. (+3/+2) lies 0.92 eV above the valence-band top and 9.14 eV below the conduction-band bottom. (+2/+1) lies 1.95 eV above the valence-band top and 8.11 eV below the conduction-band bottom. (+1/0) lies 3.37 eV above the valence-band top and 6.68 eV below the conduction-band bottom. (0/−1) lies 7.59 eV above the valence-band top and 2.46 eV below the conduction-band bottom. (−1/−4) lies 8.41 eV above the valence-band top and 1.65 eV below the conduction-band bottom. It takes more than one electron at once (negative U), and there the charge −2 lies 0.48 eV higher and −3 lies 0.86 eV higher.", "Counting from the valence-band top, the study from r²SCAN's energies, in HSE06's gap of 8.1 eV, has (+3/+2) at 0.56 eV; (+2/+1) at 1.35 eV; (+1/0) at 2.59 eV; (0/−1) at 6.53 eV; (−1/−4) at 7.03 eV. That puts (+3/+2) 7.53 eV, (+2/+1) 6.74 eV, (+1/0) 5.51 eV, (0/−1) 1.56 eV and (−1/−4) 1.07 eV below HSE06's conduction-band bottom.", "At a charge of 0, it has 6 O at 2.02 Å, where Al had 6 O at 1.86 to 1.97 Å. At a charge of −1, with one unpaired electron and 78% of the atoms' spin on one Ir, it has 6 O at 2.04 to 2.26 Å, where Al had 6 O at 1.86 to 1.97 Å. At a charge of +1, with one unpaired electron and 84% of the atoms' spin on one Ir, it has 6 O at 1.96 to 2.00 Å, where Al had 6 O at 1.86 to 1.97 Å. At a charge of +2, with two unpaired electrons and 74% of the atoms' spin on one Ir, it has 6 O at 1.91 to 1.97 Å, where Al had 6 O at 1.86 to 1.97 Å. At a charge of +3, with three unpaired electrons and 60% of the atoms' spin on one Ir, it has 6 O at 1.86 to 1.95 Å, where Al had 6 O at 1.86 to 1.97 Å.", "The defect's own relaxation in DD-RSH-CAM gained 0.52 eV at +4, 0.13 eV at +3, 0.09 eV at +2, 0.07 eV at +1, 0.05 eV at 0, 0.03 eV at −1, 0.09 eV at −2, 0.04 eV at −3 and 0.17 eV at −4.", "At a charge of +1 the defect can capture an electron from the conduction-band bottom, which frees 6.68 eV. Its luminescence isn't settled, since its levels aren't, so these numbers are only for information. The atoms then move, by 0.8 amu^½ Å in mass-weighted distance, and give 1.07 eV to phonons, so the emission peaks at 5.61 eV. Of that relaxation, 0.51 eV is the correction for the cell's size, mostly for the ions' polarisation beyond it. The motion and its forces are only those within the cell. By the forces that set off that motion, the phonons' mean energy is 97 meV, and so the Huang–Rhys factor is 11. That makes the band 0.76 eV wide at half its height in the cold, and 0.78 eV at 300 K. The two states' parabolas cross 7.3 eV up, which is the classical barrier to capture without light. Any error in DD-RSH-CAM's gap passes into these energies.", "At a charge of −4 at least one starting structure didn't settle, or rearranged the whole cell, and is left out. Where Ir has a partly filled d or f shell, its levels are less sure, since its starting structures and spins come from semilocal functionals, and a hybrid too can misplace such a shell.", "No functional gave this defect settled charges or levels, so there are none to compare.", "Across a series of dopants on Al's site in this crystal, r²SCAN, HSE06 and DD-RSH-CAM agree on the trend of the levels that all three give as values. Among 5 dopants, 13 pairs of those levels have the same charges and lie at least 5% of the gap apart in some functional, and all three put 13 of these pairs in the same order. That leaves out any level that one of them doesn't settle, on which they may agree less. On whether a dopant can turn positive, negative, both or neither anywhere in the gap, they agree for 6 of the 6 whose stable charges all three give."]}, "run_times": {"this_property": ["Our DFT code, r²SCAN DFPT permittivity and Born charges with their ground state (10 atoms, 100 k-points, further k-points of its own for the field's response): 6 s on 4 vCPUs (AMD EPYC 9R45).", "Our DFT code, RPA@r²SCAN dielectric matrix at one q-point with its ground state (10 atoms, 9 k-points, 763 empty bands, 150 eV screening cutoff): 12 s on 4 vCPUs (Intel Xeon).", "Our DFT code, DD-RSH-CAM single point (10 atoms, 4×4×4 k-mesh): 7 s on 16 vCPUs (AMD EPYC).", "Our DFT code, DD-RSH-CAM's screened stand-in single point with band energies (10 atoms, 4×4×4 k-mesh, bands at 1 k-point): 6 s on 16 vCPUs (AMD EPYC).", "Our DFT code, r²SCAN single point (10 atoms, 100 k-points): 6 s on 4 vCPUs (Intel Xeon).", "Our DFT code, HSE06 single point with band energies (10 atoms, 4×4×4 k-mesh, bands at 1 k-point): 9 s on 16 vCPUs (AMD EPYC).", "Our DFT code, r²SCAN single point with band energies (10 atoms, 6×6×6 k-mesh, bands at 4 k-points): 5 s on 4 vCPUs (Intel Xeon).", "Our DFT code, r²SCAN DFPT Γ-point phonons, permittivity and Born charges with their ground state (10 atoms, 100 k-points, further k-points of its own for the field's response): 9 s on 16 vCPUs (AMD EPYC).", "pydefect, finite-size charge corrections, 61 runs: 1 to 3 s each on 4 vCPUs (AMD EPYC), summing to 2.5 min.", "Its runs, timed or not, include those on the perfect crystal, and the semilocal search for the defect's structures."]}}